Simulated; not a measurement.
{"formula": "Mg2As", "space_group": "I4/mmm", "property": "relaxed structure and formation energy", "method": {"name": "r²SCAN", "program": "dft", "known_error": "On compounds other than oxides and halides in our tests, it missed measured formation enthalpies by 0.06 eV per atom and volumes by 1.6% on average. Its competing phases and elements may have used any of our builds. Put on one zero, their energies agreed within 0.13 meV per atom in nine of ten, but about one magnetic run in fifty ended in another state."}, "notes": ["A learned potential took the relaxation's first steps, and DFT finished it. No distortion of lower symmetry was looked for, except any that an order of spins or orbitals brings, so the crystal may be unstable against one.", "The hull is built from a list of measured and predicted phases of these elements, in the same method. Most of those were relaxed by a learned potential and then loosely by DFT, which in a few left the potential's cell as it was.", "The states at the Fermi level are averaged over about 0.1 eV.", "A label such as Mg1 counts that element's sites, in the structure's order.", "The formation energy is relative to hcp Mg and black As (not its usual form)."], "structure": {"cell": {"a": 4.1, "c": 13.977}, "sites": [["Mg", "4c", 0, 0.5, 0], ["Mg", "4e", 0, 0, 0.1715], ["As", "4e", 0, 0, 0.3618]], "relaxed_in": "r²SCAN", "before_relaxation": {"source": "a calculated one from the Open Quantum Materials Database", "space_group": "I4/mmm", "cell": {"a": 4.127, "c": 14.072}, "sites": [["Mg", "4c", 0, 0.5, 0], ["Mg", "4e", 0, 0, 0.1712], ["As", "4e", 0, 0, 0.3618]]}}, "values": {"formation_energy_eV_per_atom": -0.535, "energy_above_hull_meV_per_atom": 127, "cohesive_energy_eV_per_atom": 2.63, "band_gap_eV": 0.0, "states_at_fermi_level_per_eV_per_atom": 0.16, "unenhanced_sommerfeld_coefficient_mJ_per_K2_per_mol_of_atoms": 0.38, "density_g_per_cm3": 3.49, "volume_Å3_per_atom": 19.57, "magnetic_order": "none", "dimensions_of_bonding": 3, "is_polar": false, "nearest_neighbours_Å": {"Mg–As": 2.66}, "neighbours": {"Mg1": "4 As at 2.82 Å [MgAs₄ square, angles 87 to 93°]", "Mg2": "5 As (1 at 2.66 and 4 at 2.94 Å) [MgAs₅ square pyramid]", "As": "9 Mg (1 at 2.66, 4 at 2.82 and 4 at 2.94 Å)"}, "shortest_distances_of_other_pairs_Å": {"Mg–Mg": 2.9}, "lowest_mixture_of_other_formulas": [{"formula": "Mg3As2", "space_group": "Ia-3", "share_of_atoms": 0.833, "formation_energy_eV_per_atom": -0.794, "structure_is_from": "the Materials Project"}, {"formula": "Mg", "share_of_atoms": 0.167}], "energy_above_that_mixture_meV_per_atom": 127}, "notes_on_the_results": {"notes": ["Through its 4 As, Mg1 shares edges with 10 Mg, and corners with 12 Mg (Mg–As–Mg 128 to 133°). Through its 5 As, Mg2 shares edges with 12 Mg, and corners with 16 Mg (Mg–As–Mg 128 to 162°).", "Learned potentials relaxed some other structures of this formula and put them higher, and DFT didn't calculate them. The nearest are in space groups Cmcm and Immm, and are estimated to lie about 70 and 115 meV per atom higher.", "The relaxed crystal is itself among the listed phases, one built by analogy with a form of Ca₂As.", "No moments survive from a start with parallel spins.", "Its electrons could fill whole bands, but these overlap the next by at least 0.70 eV."]}, "run_times": {"relaxation_and_ground_state": ["The learned potential PET-MAD, first guess at the structure, which DFT may not use (6 atoms): 10 s on 4 vCPUs (Intel Xeon).", "r²SCAN single point, 4 runs (6 atoms): from 7 s (72 k-points, spin-polarised) to 15 s (800 k-points) on 4 vCPUs (Intel Xeon), summing to 46 s.", "r²SCAN relaxation (6 atoms, 400 k-points, 5 steps): 17 s on 4 vCPUs (Intel Xeon).", "r²SCAN single point with band energies (6 atoms, 400 k-points, bands at 172 k-points): 25 s on 4 vCPUs (Intel Xeon).", "Together these used 6.5 vCPU-minutes."]}}